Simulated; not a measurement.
{"formula": "CaRuRhSi2", "space_group": "I-4m2", "property": "electric field gradients and quadrupole couplings", "method": {"name": "r²SCAN", "program": "dft", "known_error": "In our tests on 74 crystals, 83 quadrupole couplings of various elements lay typically 10% from the measured ones, and within 25% four times in five, though small ones can be far off."}, "notes": ["The gradients are for atoms at rest. Vzz is the tensor's principal value of largest size. A coupling is the size of eQVzz/h, for the isotope's tabulated quadrupole moment Q (Stone, IAEA, INDC(NDS)-0833, 2021)."], "caution": "Some of these results are doubtful; see the notes after them.", "structure": {"cell": {"a": 4.138, "c": 9.771}, "sites": [["Ca", "2a", 0, 0, 0], ["Ru", "2c", 0, 0.5, 0.25], ["Rh", "2d", 0, 0.5, 0.75], ["Si", "4e", 0, 0, 0.3678]], "relaxed_in": "r²SCAN", "starting_structure": "a calculated one from the Open Quantum Materials Database"}, "values": {"sites": {"Ca": {"Vzz_1e21_V_per_m2": -2.85, "asymmetry": 0.0, "Vzz_axis": "along c", "isotope": "43Ca", "quadrupole_coupling_size_MHz": 2.81, "highest_NQR_line_MHz": 0.603}, "Ru": {"Vzz_1e21_V_per_m2": 3.71, "asymmetry": 0.0, "isotope": "101Ru", "quadrupole_coupling_size_MHz": 41.2, "highest_NQR_line_MHz": 12.4}, "Rh": {"Vzz_1e21_V_per_m2": 5.57, "asymmetry": 0.0}, "Si": {"Vzz_1e21_V_per_m2": 2.01, "asymmetry": 0.86}}}, "ground_state": {"method": "r²SCAN", "program": "dft", "energy_above_hull_meV_per_atom": 0, "magnetic_order": "none"}, "notes_on_the_results": {"notes": ["At Ru, Rh and Si, a coarser mesh of k-points may change the gradient by up to a quarter, or by 0.04 × 10²¹ V/m² where it is small.", "Where the asymmetry is near 1, Vzz's sign and axis say little."]}, "run_times": {"this_property": ["r²SCAN single point with electric field gradients, 2 runs (5 atoms): 16 s (2,025 k-points) and 32 s (4,800 k-points) on 4 vCPUs (AMD EPYC)."]}}